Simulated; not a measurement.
{"formula": "Ca2AgP", "space_group": "P2_1/m", "property": "Bader charges", "method": {"name": "r²SCAN, with Bader's analysis of the density", "program": "our DFT code", "known_error": "In our tests on over 100 crystals, our DFT code's and VASP's mean charges of an element differed by 0.01 e in the median, and by about 0.3 e at most, in perchlorates, where our DFT code's match a calculation with all the electrons."}, "notes": ["A Bader charge is not an oxidation state: in a salt it's usually smaller, and in an alloy it also counts how the atoms share the space.", "Our own script averages the atoms' charges, and gives any maximum of the density on a bond between two like atoms of a non-metal or metalloid to those atoms."], "caution": "The crystal's structure or ground state is in some doubt; see the notes after the results.", "structure": {"cell": {"a": 5.964, "b": 4.347, "c": 7.886, "beta": 110.04}, "sites": [["Ca", "2e", 0.2104, 0.25, 0.4296], ["Ca", "2e", 0.2293, 0.25, 0.9306], ["Ag", "2e", 0.6581, 0.25, 0.7833], ["P", "2e", 0.6672, 0.25, 0.2936]], "relaxed_in": "r²SCAN", "starting_structure": "a calculated one from the Open Quantum Materials Database"}, "values": {"mean_charges_e": {"Ca": 1.4, "Ag": -1.03, "P": -1.77}, "mean_basin_volumes_Å3": {"Ca": 14.6, "Ag": 32.4, "P": 34.5}}, "ground_state": {"method": "r²SCAN", "program": "our DFT code", "energy_above_hull_meV_per_atom": 105, "magnetic_order": "none"}, "notes_on_the_results": {"notes": ["The remaining notes are on the crystal's structure and ground state.", "In r²SCAN, a gap as narrow as this crystal's is often half the real one, or less."]}, "run_times": {"this_property": ["Our DFT code, r²SCAN single point with Bader charges (8 atoms, 210 k-points): 24 s on 4 vCPUs (Intel Xeon)."]}}